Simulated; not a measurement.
{"formula": "SrMo3(BO3)4", "space_group": "P1", "property": "magnetic ordering temperature, exchange couplings and magnons", "method": {"name": "r²SCAN+U (U = 2.7 eV on Mo) fit to collinear orders' energies, with a classical Monte Carlo", "program": "The DFT code and UppASD 6.0.2", "known_error": "On oxides and fluorides with a U it was mostly too low, and came within a quarter of the measured ordering temperature for 7 of 9 in our first test but only 1 of 11 in a second, where it gave 0.1 to 2 times the measured one, and it was far too high for a ferromagnetic iodide."}, "notes": ["These values belong to the calculated collinear order, which may well not be the real one, and another order would have others.", "The couplings are from the energies of collinear orders, with the relaxed crystal held. 57 runs were made, in cells of up to 80 atoms. The k-meshes have 12 to 24 points.", "The model leaves out anisotropy, which can hold a collinear order against a small gain.", "The Curie–Weiss temperature is much rougher than an ordering temperature, and can have the wrong sign where couplings compete.", "A coupling's neighbours are the number of such pairs that an atom of its first site has, on average.", "With a U the couplings and magnons may still be too strong. Classical spins order too low, which can hide that in the temperature.", "An element's sites are numbered as they come in the structure.", "The remaining notes are on the crystal's structure and ground state.", "The gap in r²SCAN+U may be too narrow, but a U on Mo or W can also open a gap in a crystal that is really a metal.", "r²SCAN+U can choose the wrong magnetic order, or give one to a crystal that really has none.", "With a U, an order of the d orbitals can distort a crystal far more than it really does."], "caution": "Some of these results are doubtful; see the notes after them.", "structure": {"cell": {"a": 6.252, "b": 6.254, "c": 6.315, "alpha": 103.46, "beta": 102.97, "gamma": 103.09}, "sites": [["Sr", "1a", 0, 0, 0], ["Mo", "1a", 0.0044, 0.5495, 0.4474], ["Mo", "1a", 0.4509, 0.9985, 0.5551], ["Mo", "1a", 0.5583, 0.4411, 0.9992], ["B", "1a", 0.0598, 0.5001, 0.9404], ["B", "1a", 0.4995, 0.9401, 0.062], ["B", "1a", 0.5048, 0.4975, 0.4998], ["B", "1a", 0.9463, 0.0553, 0.5019], ["O", "1a", 0.0345, 0.6207, 0.7919], ["O", "1a", 0.0883, 0.9134, 0.5036], ["O", "1a", 0.2276, 0.3925, 0.9805], ["O", "1a", 0.3655, 0.6368, 0.5005], ["O", "1a", 0.3772, 0.965, 0.2103], ["O", "1a", 0.5114, 0.0912, 0.9268], ["O", "1a", 0.512, 0.364, 0.646], ["O", "1a", 0.6079, 0.7726, 0.0223], ["O", "1a", 0.6389, 0.4894, 0.3533], ["O", "1a", 0.8002, 0.039, 0.6316], ["O", "1a", 0.9076, 0.4884, 0.0762], ["O", "1a", 0.9646, 0.1997, 0.3716]], "relaxed_in": "r²SCAN+U (U = 2.7 eV on Mo)", "starting_structure": "a calculated one from the Alexandria database"}, "values": {"neel_temperature_K": null, "mean_field_temperature_K": null, "curie_weiss_temperature_K": -29, "model_keeps_the_order": false, "magnon_bandwidth_meV": null, "mean_spins_with_what_they_induce_μB": {"Mo3": 2.0, "Mo2": 3.0, "Mo1": 3.0}, "chief_couplings": [{"pair": "Mo3–Mo2", "distance_Å": 3.27, "neighbours": 1, "spins": "opposed", "J_meV": -8.3}, {"pair": "Mo3–Mo2", "distance_Å": 4.62, "neighbours": 1, "spins": "parallel", "J_meV": 1.7}, {"pair": "Mo3–Mo2", "distance_Å": 5.02, "neighbours": 1, "spins": "parallel", "J_meV": 0.49}, {"pair": "Mo3–Mo2", "distance_Å": 5.02, "neighbours": 1, "spins": "opposed", "J_meV": 0.46}, {"pair": "Mo3–Mo2", "distance_Å": 5.68, "neighbours": 1, "spins": "opposed", "J_meV": 0.07}, {"pair": "Mo3–Mo2", "distance_Å": 6.52, "neighbours": 1, "spins": "parallel", "J_meV": -0.04}, {"pair": "Mo2–Mo1", "distance_Å": 3.29, "neighbours": 1, "spins": "opposed", "J_meV": -10.0}, {"pair": "Mo2–Mo1", "distance_Å": 4.59, "neighbours": 1, "spins": "opposed", "J_meV": -0.37}, {"pair": "Mo2–Mo1", "distance_Å": 4.97, "neighbours": 1, "spins": "parallel", "J_meV": 0.5}, {"pair": "Mo2–Mo1", "distance_Å": 4.99, "neighbours": 1, "spins": "parallel", "J_meV": 0.49}, {"pair": "Mo2–Mo1", "distance_Å": 5.69, "neighbours": 1, "spins": "opposed", "J_meV": -0.04}, {"pair": "Mo2–Mo1", "distance_Å": 6.57, "neighbours": 1, "spins": "opposed", "J_meV": -0.17}, {"pair": "Mo3–Mo1", "distance_Å": 3.31, "neighbours": 1, "spins": "parallel", "J_meV": -1.0}, {"pair": "Mo3–Mo1", "distance_Å": 4.62, "neighbours": 1, "spins": "opposed", "J_meV": 1.7}, {"pair": "Mo3–Mo1", "distance_Å": 5.0, "neighbours": 1, "spins": "parallel", "J_meV": 0.5}, {"pair": "Mo3–Mo1", "distance_Å": 5.0, "neighbours": 1, "spins": "opposed", "J_meV": 0.37}, {"pair": "Mo3–Mo1", "distance_Å": 5.66, "neighbours": 1, "spins": "parallel", "J_meV": 0.06}, {"pair": "Mo3–Mo1", "distance_Å": 6.51, "neighbours": 1, "spins": "opposed", "J_meV": -0.03}, {"pair": "Mo3–Mo3", "distance_Å": 6.25, "neighbours": 2, "spins": "opposed", "J_meV": 0.24}, {"pair": "Mo3–Mo3", "distance_Å": 6.25, "neighbours": 2, "spins": "opposed", "J_meV": 0.22}, {"pair": "Mo3–Mo3", "distance_Å": 6.32, "neighbours": 2, "spins": "parallel", "J_meV": 0.41}, {"pair": "Mo2–Mo2", "distance_Å": 6.25, "neighbours": 2, "spins": "opposed", "J_meV": 0.5}, {"pair": "Mo2–Mo2", "distance_Å": 6.25, "neighbours": 2, "spins": "opposed", "J_meV": 0.45}, {"pair": "Mo2–Mo2", "distance_Å": 6.32, "neighbours": 2, "spins": "parallel", "J_meV": 0.41}, {"pair": "Mo1–Mo1", "distance_Å": 6.25, "neighbours": 2, "spins": "opposed", "J_meV": 0.6}, {"pair": "Mo1–Mo1", "distance_Å": 6.25, "neighbours": 2, "spins": "opposed", "J_meV": 0.44}, {"pair": "Mo1–Mo1", "distance_Å": 6.32, "neighbours": 2, "spins": "parallel", "J_meV": 0.39}]}, "ground_state": {"method": "r²SCAN+U", "program": "dft", "energy_above_hull_meV_per_atom": 53, "magnetic_order": "antiferromagnetic"}, "notes_on_the_results": {"notes": ["They are fitted to E = −Σ J e·e over pairs of unit vectors, so a positive J favours parallel spins. There are 33 couplings, out to 7.4 Å, which take in those of longer bonds. Of the couplings, 6 are too small to tell from none, and taken as none. The fit misses the energies by 0.02 meV per spin, where those energies span 16 meV per spin. One of the orders lies 1.9 meV per spin below the calculated order.", "All of one atom's couplings add up to: Mo3 +7.43, Mo2 +20.4, Mo1 +7.90 meV. In such a sum each counts as positive where it favours this order. In the model, parallel spins lie 9.3 meV per spin above this order, with the structure held.", "Cooled in UppASD, the model ends in another collinear order, 1.9 meV per spin below this order. That gain is 23.9% of the cooled state's energy. In that state the Mo3–Mo1 pairs at 3.31 Å that are parallel in this order have a mean cosine of −1.00, and the Mo3–Mo1 pairs at 4.62 Å that are opposed in this order have a mean cosine of +1.00.", "In a classical Monte Carlo (UppASD) the cooled state orders at 22 K, against 62 K in mean field. Since that state isn't the collinear order that was calculated, neither of its temperatures is given as a value.", "With the same couplings, quantum spins that all had one S would have mean-field and Curie–Weiss temperatures (S + 1)/S times as large as these classical ones. But the model's moments differ in size, and if the real spins do too, no such factor holds.", "The remaining notes are on the crystal's structure and ground state.", "The crystal's structure is within 0.1 Å of space group C2.", "The crystal's relaxation began in space group R32 with 20 atoms in the primitive cell, and didn't keep that symmetry.", "Against the structure on which the magnetic orders were first compared, the lowest one's relaxation shifts atoms by up to 0.11 Å.", "A U works against bonds between atoms of Mo or W, and favours moments in their place. In this crystal, atoms of Mo or W have moments, and their polyhedra share edges or faces. Not all such neighbours really bond. But if these do, their moments, their couplings and the gap may be false, and a form with shorter bonds may be more stable. An oxide may also seem much more stable than it is: of 36 with such moments, the U lowered the energy above the hull in 28, and by over 100 meV per atom in 11."]}, "run_times": {"this_property": ["r²SCAN+U single point, 57 runs (spin-polarised): from 21 s (40 atoms, 24 k-points) to 95 s (80 atoms, 12 k-points) on 16 vCPUs, summing to 48 min.", "UppASD, classical Heisenberg Monte Carlo temperature scan with the model's ground state (6 spins and 54 couplings per cell, supercells of some thousands of spins): 53 s on 16 vCPUs (AMD EPYC).", "Together these used 13 vCPU-hours."]}}